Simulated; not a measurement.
{"formula": "RbDyO2", "space_group": "R-3m", "property": "lattice thermal conductivity", "of": {"temperature_K": 300}, "method": {"name": "the phonons' Boltzmann equation with three-phonon, four-phonon and isotope scattering, and wave-like tunnelling between branches, on forces from r²SCAN", "program": "Our DFT code, phono3py 4.13 and FourPhonon 1.3, with our own scripts for the force constants", "known_error": "In our test of r²SCAN near 300 K on 44 crystals that are bonded in three dimensions, it lay typically 13% above single crystals' measured values and 50% above polycrystals', and one in ten was off by a factor of 2."}, "notes": ["The conductivity is a mean over directions, for the perfect lattice as it is at 0 K, whether or not that survives to this temperature.", "The force constants were fitted to the forces in 108 randomly displaced supercells, with Born charges found by perturbation theory in our DFT code with r²SCAN.", "The strongest bonds set the cubic forces' share, which says little of a loosely held atom.", "The carriers' medians are weighted by the heat that each mode carries, and that of the free path needn't be the product of the other two. These medians follow whichever modes still carry the heat, so more scattering can raise them.", "The carriers' speed along a direction is only its part that way, and the figures that name no direction are of the mean.", "Branches are counted from the lowest at each wavevector.", "The phonons' mesh has 3,969 wavevectors, and a listed mode's share of the heat is that of all its equivalent wavevectors together. The modes nearest Γ also stand for the longer waves that the mesh misses, so their shares, and those of the lowest frequencies, depend on the mesh.", "Tunnelling between branches is in the conductivity, and is left out of the shares of the heat and of the medians.", "The grains' walls are taken to scatter every phonon. The values by axis within one grain include tunnelling.", "The 4f levels of Dy, which scatter phonons and hold heat in a real crystal, are left out.", "Wavevectors q are in the reciprocal axes of the conventional cell.", "Our tests of these vibrations against measurement had no crystal with a partly filled 4f shell in the core.", "The remaining notes are on the crystal's structure and ground state.", "Dy is calculated as trivalent, with its 4f electrons held in the core, so their moment and levels are left out. Its PAW file is pslibrary's, regenerated with an added f projector that was set by agreement with VASP.", "The gap in r²SCAN is usually too narrow, but the 4f levels that are left out, above all Pr's and Tb's, can really lie inside a wide gap, and make the real one narrower still."], "values": {"conductivity_W_per_m_K": 8.0, "conductivity_by_axis_W_per_m_K": {"a": 9.8, "b": 9.8, "c": 4.3}, "isotopically_pure_conductivity_W_per_m_K": 8.1, "conductivity_in_100_nm_grains_W_per_m_K": 6.0, "conductivity_by_axis_within_one_100_nm_grain_W_per_m_K": {"a": 7.5, "b": 7.5, "c": 3.1}, "frequency_below_which_heat_is_carried_in_100_nm_grains_cm-1": {"50%": 93, "90%": 174}, "percent_of_heat_by_the_lowest_three_branches_in_100_nm_grains": 51, "lattice_thermal_diffusivity_mm2_per_s": 3.8, "isochoric_heat_capacity_MJ_per_m3_K": 2.13, "heat_carriers": {"median_free_path_nm": 19, "median_speed_km_per_s": 2.4, "median_lifetime_ps": 8.7, "percent_of_heat_capacity_that_carries_half_the_heat": 4.0}, "heat_carriers_along_the_best_direction": {"median_speed_km_per_s": 1.9, "median_lifetime_ps": 8.1, "percent_of_heat_capacity_that_carries_half_the_heat": 2.8}, "heat_carriers_along_the_worst_direction": {"median_speed_km_per_s": 1.6, "median_lifetime_ps": 12, "percent_of_heat_capacity_that_carries_half_the_heat": 0.88}, "frequency_below_which_heat_is_carried_cm-1": {"50%": 84, "90%": 157}, "percent_of_heat_by_frequency_cm-1": {"0 to 50": 25, "50 to 100": 38, "100 to 150": 25, "150 to 200": 6, "200 to 250": 0, "250 to 300": 2, "over 300": 4}, "percent_of_heat_by_branch": {"1": 15, "2": 22, "3": 21, "4": 12, "5": 17, "6": 7, "7 to 12": 6}, "modes_that_carry_the_most_heat": [{"branch": 3, "at": "q = (1/21, 0, 0)", "equivalent_wavevectors": 6, "frequency_cm-1": 29, "speed_km_per_s": 5.3, "lifetime_ps": 67, "percent_of_heat": 4.0}, {"branch": 2, "at": "q = (1/21, 0, 0)", "equivalent_wavevectors": 6, "frequency_cm-1": 17, "speed_km_per_s": 3.2, "lifetime_ps": 110, "percent_of_heat": 2.4}, {"branch": 1, "at": "q = (1/21, 0, 1/3)", "equivalent_wavevectors": 6, "frequency_cm-1": 20, "speed_km_per_s": 2.7, "lifetime_ps": 130, "percent_of_heat": 1.9}, {"branch": 2, "at": "q = (1/21, 0, 1/3)", "equivalent_wavevectors": 6, "frequency_cm-1": 25, "speed_km_per_s": 3.1, "lifetime_ps": 58, "percent_of_heat": 1.1}, {"branch": 2, "at": "q = (0, 1/21, 1/3)", "equivalent_wavevectors": 6, "frequency_cm-1": 25, "speed_km_per_s": 3.1, "lifetime_ps": 57, "percent_of_heat": 1.1}, {"branch": 3, "at": "q = (0, 1/21, 1/3)", "equivalent_wavevectors": 6, "frequency_cm-1": 34, "speed_km_per_s": 4.4, "lifetime_ps": 24, "percent_of_heat": 0.9}, {"branch": 3, "at": "q = (1/21, 1/21, 1/3)", "equivalent_wavevectors": 12, "frequency_cm-1": 52, "speed_km_per_s": 4.6, "lifetime_ps": 13, "percent_of_heat": 0.8}, {"branch": 3, "at": "q = (1/21, 1/21, 0)", "equivalent_wavevectors": 6, "frequency_cm-1": 48, "speed_km_per_s": 4.8, "lifetime_ps": 21, "percent_of_heat": 0.8}], "heat_capacity_weighted_anharmonic_linewidth_percent_of_frequency": 1.8, "cubic_forces_at_classical_thermal_displacements_percent_of_harmonic": 19, "four_phonon_percent_of_heat_carrying_phonons_scattering": 14, "tunnelling_percent_of_conductivity": 2}, "structure": {"cell": {"a": 3.478, "c": 19.527}, "sites": [["Rb", "3a", 0, 0, 0], ["Dy", "3b", 0, 0, 0.5], ["O", "6c", 0, 0, 0.2253]], "relaxed_in": "r²SCAN", "starting_structure": "a measured one from the Crystallography Open Database"}, "ground_state": {"method": "r²SCAN", "program": "our DFT code", "energy_above_hull_meV_per_atom": 0, "magnetic_order_without_4f_moments": "none"}, "notes_on_the_results": {"notes": ["The conductivity would be 22% higher without four-phonon scattering, and 6% lower in the relaxation-time approximation.", "Our own correction for the longest sound waves, which phono3py's mesh samples poorly, gives 6% of the conductivity.", "By the fitted force constants, the lowest optical mode at Γ is 69 cm⁻¹, moving the atoms mostly perpendicular to c, with 69% of its kinetic energy on Rb and 29% on Dy; and the lowest mode of the waves that double the cell, at q = (0, 0, 3/2), is 42 cm⁻¹, moving the atoms mostly perpendicular to c, with 88% of its kinetic energy on Dy and 12% on O. A mode can be low because its atoms are heavy, so these shares needn't show which atom is held most loosely.", "A separate calculation of its harmonic spectrum, by frozen waves, found no imaginary mode at its own wavevectors."]}, "run_times": {"this_property": ["Drawing of randomly displaced supercells: 1 s on 4 vCPUs (AMD EPYC).", "Our DFT code, r²SCAN single point, 110 runs: from 5 s (16 atoms, 2×2×2 k-mesh) to 24 s (32 atoms, 12 k-points) on 4 vCPUs, summing to 21 min.", "Our DFT code, r²SCAN single point, 2 runs (32 atoms, 18 k-points): 10 to 11 s each on 16 vCPUs (AMD EPYC).", "Our DFT code, r²SCAN DFPT permittivity and Born charges with their ground state (4 atoms, 196 k-points, 256-point k-mesh for the field's response in a reduced basis, 672-point k-mesh for the sum of the electric susceptibility): 94 s on 4 vCPUs (AMD EPYC).", "phono3py and FourPhonon, phonon Boltzmann transport with three-phonon scattering and randomly sampled four-phonon processes, after a fit of force constants to given forces (4 atoms, 3,969 three-phonon q-points): 3.6 min on 16 vCPUs (AMD EPYC).", "Together these used 2.6 vCPU-hours."]}}